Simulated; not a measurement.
{"formula": "V2O5", "space_group": "P2_1/m", "property": "point defect", "of": {"defect": "interstitial H"}, "method": {"name": "HSE06 supercell at one k-point, with the atoms held where r²SCAN+rVV10 left them after a search in PBEsol, and corrected for its size", "program": "VASP 6.6.1, with our DFT code for the band gap and the permittivities, and pydefect 0.10.1 for the correction", "known_error": "This sort of defect wasn't checked systematically, but donors' levels deeper than 0.1 eV were 0.3 eV from measured ones on average, and anion vacancies' 0.5 eV."}, "notes": ["Charges from +1 to −1 were calculated, in a supercell of 84 atoms whose images lie 10.0 Å apart. There, at one mean-value k-point, away from Γ, VASP relaxed eleven defect structures with PBEsol, and then, with r²SCAN+rVV10, the best at each charge that the defect held. A relaxation stops, often at its first step in the second functional, once it is predicted to gain under 4 meV more in the first or 8 meV in the second, and that gain is counted. One that runs out of steps may have up to 50 meV left. The size correction (after Kumagai and Oba) uses a static permittivity of 6 to 48 by axis.", "Only its likeliest places were calculated, so a lower one may have been missed. Only the nearest neighbours are listed, so longer bonds may be left out.", "In such a compound of V, HSE06's gap may be too wide as well as too narrow, and the levels' depths err with it.", "The remaining notes are on the crystal's structure and ground state.", "The measured crystal that matches it was made under high pressure, and may be only metastable at normal pressure.", "A real form can lie above another if it is made at high pressure or temperature. DFT can also misrank two forms, as r²SCAN puts rutile above anatase, and hcp Co above bcc.", "The gap in r²SCAN+rVV10 is typically 20 to 30% too narrow, by our tests."], "caution": "Some of these results are doubtful; see the notes after them.", "values": {"host_band_gap_eV": 2.89, "stable_charges": [1, 0], "further_charges_may_be_stable": true, "transition_levels": [{"charges": "+1/0", "above_valence_band_eV": 2.41, "below_conduction_band_eV": 0.48}]}, "structure": {"cell": {"a": 6.261, "b": 3.537, "c": 7.043, "beta": 90.46}, "sites": [["V", "2e", 0.1953, 0.25, 0.4002], ["V", "2e", 0.742, 0.25, 0.2181], ["O", "2e", 0.0369, 0.25, 0.1983], ["O", "2e", 0.261, 0.25, 0.6958], ["O", "2e", 0.4397, 0.25, 0.3242], ["O", "2e", 0.6765, 0.25, 0.0038], ["O", "2e", 0.8542, 0.25, 0.5325]], "relaxed_in": "r²SCAN+rVV10", "starting_structure": "a measured one from the Crystallography Open Database"}, "ground_state": {"method": "r²SCAN+rVV10", "program": "our DFT code", "energy_above_hull_meV_per_atom": 16, "magnetic_order": "none"}, "notes_on_the_results": {"notes": ["VASP then ran HSE06 on two of the defect's structures and on the perfect cell, with the atoms held. Those are the states that were stable in r²SCAN or might become so, and the hybrid hasn't tested any other charge. The valence-band top is the perfect cell's highest level, moved by r²SCAN's step from its k-point to the true top, and the gap of 2.9 eV is HSE06's by our DFT code.", "As the Fermi level rises through the gap, the defect's charge goes from +1 to 0. (+1/0) lies 2.41 eV above the valence-band top and 0.48 eV below the conduction-band bottom. No negative state was found to be stable in the gap (but no starting structure put a second electron into the first one's distortion).", "Counting from the valence-band top, the study from r²SCAN+rVV10's energies, in the same gap, has (+1/0) at 2.67 eV. That study's energy at a charge of 0 isn't plain r²SCAN's, whose self-interaction tends to spread a carrier. The trapped electron's energy is taken from its orbital, as calculated in the same structure without that carrier. Not all of that study's levels are settled.", "At a charge of +1, it has 1 O at 1.06 Å. At a charge of 0, with one unpaired electron and 38% of the atoms' spin on one V, it has 1 O at 1.07 Å.", "At a charge of 0, HSE06 leaves a force of 1.2 eV/Å, net of any in the perfect cell, on an atom, so that state might gain up to some tenths of an eV by relaxing.", "The remaining notes are on the crystal's structure and ground state.", "The crystal lies 16 meV per atom above another structure of this formula, one from our own calculations in space group P4/n."]}, "run_times": {"this_property": ["Our DFT code, r²SCAN single point, 2 runs (14 atoms): 8 s (60 k-points) and 17 s (252 k-points) on 4 vCPUs.", "Our DFT code, r²SCAN single point with band energies (14 atoms, 60 k-points, bands at 137 k-points): 7 s on 16 vCPUs (AMD EPYC).", "Our DFT code, r²SCAN single point with band energies, 4 runs (14 atoms): from 6 s (60 k-points, bands at 10 k-points) to 11 s (108 k-points, bands at 4 k-points) on 4 vCPUs, summing to 37 s.", "Our DFT code, HSE06 single point with band energies (14 atoms, 72 k-points, bands at 6 k-points): 93 s on 16 vCPUs (AMD EPYC).", "Our DFT code, r²SCAN DFPT Γ-point phonons, permittivity and Born charges with their ground state (14 atoms, 96 k-points, further k-points of its own for the field's response): 23 s on 16 vCPUs (AMD EPYC).", "pydefect, finite-size charge corrections, 16 runs: 2 to 4 s each on 4 vCPUs, summing to 42 s.", "Its runs, timed or not, include those on the perfect crystal, and the semilocal search for the defect's structures."]}}